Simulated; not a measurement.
{"formula": "Pd2RhTe2", "space_group": "Ibam", "property": "Bader charges", "method": {"name": "r²SCAN, with Bader's analysis of the density", "program": "our DFT code", "known_error": "In our tests on over 100 crystals, our DFT code's and VASP's mean charges of an element differed by 0.01 e in the median, and by about 0.3 e at most, in perchlorates, where our DFT code's match a calculation with all the electrons."}, "notes": ["A Bader charge is not an oxidation state: in a salt it's usually smaller, and in an alloy it also counts how the atoms share the space.", "Our own script averages the atoms' charges, and gives any maximum of the density on a bond between two like atoms of a non-metal or metalloid to those atoms.", "Electrons between the atoms, as in an electride, count as an atom's unless the density has a maximum there.", "The values leave out spin–orbit coupling."], "structure": {"cell": {"a": 6.431, "b": 10.956, "c": 5.534}, "sites": [["Pd", "8j", 0.138, 0.391, 0], ["Rh", "4a", 0, 0, 0.25], ["Te", "8j", 0.2338, 0.145, 0]], "relaxed_in": "r²SCAN", "starting_structure": "a calculated one from the Open Quantum Materials Database"}, "values": {"mean_charges_e": {"Pd": -0.12, "Rh": -0.24, "Te": 0.24}, "mean_basin_volumes_Å3": {"Pd": 18.1, "Rh": 16.3, "Te": 22.5}}, "ground_state": {"method": "r²SCAN", "program": "our DFT code", "energy_above_hull_meV_per_atom": 0, "magnetic_order": "none"}, "run_times": {"this_property": ["Our DFT code, r²SCAN single point with Bader charges (10 atoms, 576 k-points): 15 s on 16 vCPUs (AMD EPYC)."]}}